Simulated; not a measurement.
{"formula": "Zr3Cu4Ge4", "space_group": "Immm", "property": "orbital make-up of the electronic states", "method": {"name": "r²SCAN, with Löwdin's projections of the states", "program": "our DFT code", "known_error": "In our tests on 61 crystals, our DFT code and VASP agreed within 0.05 eV on a centre and 1 point on a share nine times in ten, but another choice of orbitals often changes a share by 10 to 60% of itself, and typically moves a centre by 0.1 eV, or by 0.3 for an early metal's d and 0.7 for a metal's p."}, "notes": ["Our DFT code projects the states on free atoms' orbitals, made orthogonal by Löwdin's method, and our own script averages over energy, so counts and shares are approximate.", "A shell's centre is the mean energy of the middle 80% of its filled states, over all its element's atoms, and its marks are the means around their 10% and 90% points. Its count includes its share of the bonds, so a formally empty shell has one too.", "Energies are from the Fermi level, and states are counted down to −12 eV, or −17 for Zr 4d, Ge 4s and Ge 4p. A shell may have gaps between its marks, so its centre is a mean and needn't be a level. Weight in a distant band can pull a mark far out, and the centre too.", "Densities of states are of both spins, and are converged to about 5%, except beside narrow peaks and in dips. Those at the Fermi level are averaged over about 0.1 eV, so beside a steep edge they take in its tail.", "The rest of the states lies in shells that aren't named, such as most elements' outer s, or in no orbital, as between the atoms. Most metals' empty p shells aren't projected on, so their neighbours' counts and shares take in part of that weight."], "values": {"filled_shells": {"Zr 4d": {"electrons_per_atom": 3.2, "centre_eV": -2.71, "lower_mark_eV": -7.2, "upper_mark_eV": -0.4}, "Cu 3d": {"electrons_per_atom": 9.7, "centre_eV": -4.03, "lower_mark_eV": -5.1, "upper_mark_eV": -2.7}, "Ge 4s": {"electrons_per_atom": 1.4, "centre_eV": -9.86, "lower_mark_eV": -11.4, "upper_mark_eV": -5.0}, "Ge 4p": {"electrons_per_atom": 3.3, "centre_eV": -3.94, "lower_mark_eV": -6.7, "upper_mark_eV": -1.5}}, "states_at_the_fermi_level_per_eV_per_atom": 0.44, "mean_states_per_eV_per_atom_in_ranges_from_the_fermi_level": {"−1.5 to 0 eV": 0.3, "−0.3 to 0 eV": 0.38, "0 to 0.3 eV": 0.44, "0 to 1.5 eV": 0.45}, "shares_at_the_fermi_level_percent": {"Zr 4d": 71, "Ge 4p": 11, "Cu 3d": 8, "Ge 4s": 1, "the rest": 8}, "states_at_the_fermi_level_per_eV_per_atom_of_its_element": {"Zr 4d": 1.14, "Cu 3d": 0.1, "Ge 4s": 0.017, "Ge 4p": 0.14}}, "structure": {"cell": {"a": 3.995, "b": 6.507, "c": 13.293}, "sites": [["Zr", "2a", 0, 0, 0], ["Zr", "4j", 0.5, 0, 0.3753], ["Cu", "8l", 0, 0.308, 0.3293], ["Ge", "4h", 0, 0.1989, 0.5], ["Ge", "4i", 0, 0, 0.2161]], "relaxed_in": "r²SCAN", "starting_structure": "a calculated one, made by putting other elements into a structure from the Materials Project or the Crystallography Open Database and relaxing it with the learned potential PET-OMat"}, "ground_state": {"method": "r²SCAN", "program": "our DFT code", "energy_above_hull_meV_per_atom": 16, "magnetic_order": "none"}, "notes_on_the_results": {"notes": ["Within 1.5 eV of the Fermi level the density of states, per eV and atom and averaged over about 0.1 eV, is highest (0.52) at the upper end of that range. Within 1.5 eV of the Fermi level it is lowest (0.21) at −0.85 eV."]}, "run_times": {"this_property": ["Our DFT code, r²SCAN single point with density of states (11 atoms, 9×9×9 k-mesh, 17×17×17 k-mesh for the density of states): 75 s on 16 vCPUs (AMD EPYC)."]}}